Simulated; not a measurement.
{"formula": "PtS", "space_group": "P4_2/m", "property": "point defect", "of": {"defect": "N on S's site"}, "method": {"name": "HSE06 supercell at one k-point, with the atoms held where r²SCAN left them after a search in PBEsol, and corrected for its size", "program": "VASP 6.6.1, with our DFT code for the band gap and the permittivities, and pydefect 0.10.1 for the correction", "known_error": "Only two deep acceptors' levels were checked, which were 0.06 and 0.13 eV deeper than measured."}, "notes": ["Only the nearest neighbours are listed, so longer bonds may be left out.", "The remaining notes are on the crystal's structure and ground state.", "A real form can lie above another if it is made at high pressure or temperature. DFT can also misrank two forms, as r²SCAN puts rutile above anatase, and hcp Co above bcc."], "caution": "Some of these results are doubtful; see the notes after them.", "structure": {"cell": {"a": 6.45, "c": 6.616}, "sites": [["Pt", "2c", 0, 0.5, 0], ["Pt", "2e", 0, 0, 0.25], ["Pt", "4j", 0.4709, 0.2556, 0], ["S", "8k", 0.1937, 0.3072, 0.2269]], "relaxed_in": "r²SCAN", "starting_structure": "a calculated one from the Materials Project"}, "values": {"host_band_gap_eV": 1.25, "stable_charges": [0, -1], "transition_levels": [{"charges": "0/-1", "above_valence_band_eV": null, "below_conduction_band_eV": null}]}, "ground_state": {"method": "r²SCAN", "program": "our DFT code", "energy_above_hull_meV_per_atom": 36, "magnetic_order": "none"}, "notes_on_the_results": {"notes": ["Charges from +1 to −1 were calculated, in a supercell of 64 atoms whose images lie 11.3 Å apart. There, at one mean-value k-point, away from Γ, VASP relaxed six defect structures with PBEsol, and then, with r²SCAN, the best at each charge that the defect held. A relaxation stops, often at its first step in the second functional, once it is predicted to gain under 4 meV more in the first or 8 meV in the second, and that gain is counted. One that runs out of steps may have up to 50 meV left. The size correction (after Kumagai and Oba) uses a static permittivity of 15.3 to 15.9 by axis, from our DFT code's perturbation theory with r²SCAN. That functional gives this crystal a direct gap of only 0.54 eV, so the permittivity is a rough one, from a coarse k-mesh that avoids the points of high symmetry.", "VASP then ran HSE06 on two of the defect's structures and on the perfect cell, with the atoms held. Those are the states that were stable in r²SCAN or might become so, and the hybrid hasn't tested any other charge. The valence-band top is the perfect cell's highest level, moved by r²SCAN's step from its k-point to the true top, and the gap of 1.3 eV is HSE06's by our DFT code. These values leave out spin–orbit coupling, which narrows the ground state's gap by 0.07 eV.", "A carrier that is widely spread in r²SCAN isn't shown to be localised in the hybrid. In so small a cell its exchange with itself and the size correction then make its level too deep, so that isn't settled. In our tests such acceptors came out 0.15 to 0.35 eV deeper than measured.", "As the Fermi level rises through the gap, the defect's charge goes from 0 to −1. (0/−1) isn't settled, and came out 0.33 eV above the valence-band top and 0.92 eV below the conduction-band bottom. No positive state was found to be stable in the gap.", "Counting from the valence-band top, the study from r²SCAN's energies, in the same gap, has (0/−1) shallow, about 0.056 eV from the valence-band top by a hydrogen-like model.", "At a charge of −1, it has 4 Pt at 2.11 to 2.18 Å, where S had 4 Pt at 2.32 to 2.36 Å. At a charge of 0, with one unpaired electron and 91% of the atoms' spin on four Pt, it has 4 Pt at 2.10 to 2.18 Å, where S had 4 Pt at 2.32 to 2.36 Å.", "The remaining notes are on the crystal's structure and ground state.", "The crystal lies 36 meV per atom above another structure of this formula, a measured one (COD 1011334) in space group P4_2/mmc.", "In r²SCAN, a gap as narrow as this crystal's is often half the real one, or less."]}, "run_times": {"this_property": ["Our DFT code, r²SCAN single point (16 atoms, 36 k-points): 6 s on 4 vCPUs (AMD EPYC).", "Our DFT code, HSE06 single point with band energies (16 atoms, 54 k-points, bands at 5 k-points): 1.7 min on 16 vCPUs (AMD EPYC).", "Our DFT code, r²SCAN single point with band energies (16 atoms, 5×5×5 k-mesh, bands at 4 k-points): 14 s on 4 vCPUs (AMD EPYC).", "Our DFT code, r²SCAN DFPT permittivity and Born charges with their ground state (16 atoms, 32 k-points): 2.5 min on 16 vCPUs (AMD EPYC).", "Our DFT code, r²SCAN DFPT Γ-point phonons with their ground state (16 atoms, 32 k-points): 10 min on 16 vCPUs (AMD EPYC).", "pydefect, finite-size charge corrections, 6 runs: 1 to 2 s each on 4 vCPUs, summing to 9 s.", "Its runs, timed or not, include those on the perfect crystal, and the semilocal search for the defect's structures."]}}